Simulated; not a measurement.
{"material": "amorphous Zn₆₃In₂₄Ga₁₃ oxide", "nominal_atomic_percent": {"Ga": 5.95, "In": 10.98, "O": 54.23, "Zn": 28.83}, "how_its_cells_were_made": "The learned potential PET-MAD-S 1.6 cooled 6 melts of about 98 atoms (starting temperature 2700 to 3500 K) at 59 to 76 K/ps, with its pressure corrected to DFT's, to 45% of their starting temperature, and then to 300 K in a few ps. VASP, in r²SCAN+rVV10 without spin, then relaxed each glass's atoms and volume at 0 K. Springs kept the hot anions from pairing. So fast a quench leaves more disorder than a real glass has, and the composition may really crystallise or unmix.", "cell": "Number 4 of 6. One cell's values scatter about the glass's.", "atoms_in_the_cell": {"Ga": 5, "In": 11, "O": 52, "Zn": 28}, "structure": {"method": "A learned potential's quench, last relaxed in r²SCAN+rVV10 by our DFT code.", "cubic_cell_side_angstrom": 10.64, "positions_angstrom": {"Ga": [[4.19, 0.47, 8.98], [8.36, 1.31, 1.44], [5.52, 8.83, 4.72], [8.41, 7.29, 3.89], [4.68, 5.25, 4.34]], "In": [[1.16, 1.58, 7.67], [4.75, 3.17, 7.03], [7.97, 5.54, 9.5], [8.34, 8.47, 1.02], [1.15, 0.18, 0.31], [5.25, 7.25, 2.12], [5.09, 6.74, 7.28], [6.21, 1.96, 3.99], [2.73, 8.02, 10.01], [1.03, 7.97, 2.25], [9.9, 10.06, 6.22]], "O": [[2.92, 4.72, 3.77], [1.4, 3.5, 8.46], [8.38, 9.12, 9.71], [0.92, 5.9, 1.86], [10.22, 1.18, 1.65], [3.22, 7.43, 1.44], [5.66, 10.11, 8.66], [1.1, 7.33, 4.34], [5.82, 5.33, 5.8], [0.08, 3.75, 3.5], [6.56, 7.52, 0.57], [4.11, 4.79, 8.11], [1.22, 10.39, 6.73], [7.03, 6.84, 8.24], [4.7, 3.12, 4.97], [8.91, 4.01, 8.43], [4.43, 7.16, 4.16], [9.92, 8.18, 7.39], [9.36, 6.65, 10.48], [8.37, 0.36, 7.27], [8.79, 6.27, 5.47], [1.7, 9.98, 2.33], [3.58, 4.35, 0.51], [7.79, 2.95, 5.12], [6.5, 4.44, 10.48], [0.91, 5.36, 6.3], [6.73, 8.16, 3.41], [8.67, 8.8, 5.09], [4.45, 1.59, 2.73], [8.08, 5.53, 3.01], [9.56, 7.96, 2.58], [10.17, 4.0, 0.58], [10.62, 1.04, 9.35], [4.54, 2.04, 9.92], [6.43, 2.32, 7.76], [2.05, 1.29, 4.33], [7.75, 10.31, 1.94], [8.07, 1.73, 10.3], [10.22, 2.46, 6.54], [6.11, 8.46, 6.4], [7.34, 2.57, 2.32], [6.35, 0.07, 4.89], [2.88, 10.14, 9.81], [0.7, 8.73, 0.12], [3.45, 1.35, 7.39], [3.78, 9.61, 4.67], [3.14, 7.23, 6.83], [9.6, 0.61, 4.43], [5.3, 5.16, 2.58], [2.07, 2.08, 0.8], [1.52, 6.46, 9.29], [4.56, 7.22, 9.39]], "Zn": [[8.71, 0.24, 9.17], [1.13, 5.23, 4.34], [3.07, 2.79, 3.92], [0.42, 5.61, 10.56], [9.73, 2.79, 9.79], [10.46, 4.25, 7.32], [7.6, 4.83, 5.04], [0.62, 2.88, 1.81], [6.29, 8.42, 9.46], [8.22, 2.39, 7.03], [9.77, 5.1, 2.27], [6.9, 4.41, 1.81], [8.02, 10.14, 3.84], [2.3, 5.67, 7.69], [0.49, 0.48, 3.35], [10.15, 8.09, 9.29], [8.01, 7.69, 6.75], [0.01, 7.07, 6.01], [2.86, 5.47, 1.89], [2.5, 3.4, 9.92], [4.77, 5.35, 9.97], [2.81, 7.82, 5.07], [6.53, 10.43, 6.94], [6.42, 2.57, 9.69], [9.7, 2.56, 4.64], [2.87, 0.21, 5.84], [4.06, 2.43, 1.11], [3.29, 0.09, 3.11]]}}, "density": {"method": "The volume that VASP's r²SCAN+rVV10 gave after the learned potential's quench.", "known_error": "It was 4% from the measured density (root mean square) in 45 oxide glasses and dense films.", "g_per_cm3": 5.89}, "thermal_conductivity": {"method": "Calculated by the harmonic theory of Allen and Feldman, in r²SCAN+rVV10 without spin, by our plane-wave PAW DFT code. That relaxed the cell's atoms again at its volume, to 0.003 eV/Å, and found its force constants by perturbation theory, at 500 eV and Γ. They were interpolated to 4×4×4 wavevectors, with the long-ranged forces of the Born charges. A mode's diffusivity sums its couplings to the others by the heat flux, and we gave that sum's delta function a Gaussian's standard deviation of 0.99 meV, which is four spacings of the lower half of the modes. The modes have Bose–Einstein statistics, and the structure is frozen at every temperature. Anharmonicity, the long free paths of sound waves, any electrons' heat and a film's interfaces are left out.", "known_error": "It usually reads low, and it failed its check on films. For about 55 bulk oxide glasses at room temperature, it gave a median 0.8 of the measured value, and 0.65 to 1.1 for eight in ten. About a quarter of those were measured as diffusivities, which we multiplied by our own heat capacities. For 19 oxide and nitride films the median was 0.8 too, but that range was 0.5 to 1.6, and it predicted the changes between one laboratory's films no better than assuming none. In–Zn and In–Ga–Zn oxides read 0.45 to 0.75, and no oxide of Hf or Zr could be checked. Other temperatures are nearly unchecked, and the cold values can be much lower still, as Si₃N₄'s was at 100 K.", "cautions": ["Some of these results are doubtful; see the notes after them."], "at_300_k_w_per_m_k": 0.767, "along_x_y_and_z_at_300_k_w_per_m_k": [0.791, 0.741, 0.768], "by_temperature_w_per_m_k": {"100 K": 0.456, "150 K": 0.585, "200 K": 0.67, "250 K": 0.727, "300 K": 0.767, "400 K": 0.813, "500 K": 0.838, "600 K": 0.853}, "notes_on_the_results": {"cautions": ["In this cell, the Bragg reflections are near or over our limit for a glass, so there may be some crystalline order."]}}, "dielectric_response": {"method": "Perturbation theory in r²SCAN+rVV10 by our DFT code, on a shifted 2×2×2 mesh, with the ions' part from the harmonic modes at Γ. One soft mode can dominate that part in a cell.", "known_error": "These weren't themselves checked against measurements. In 356 oxide cells both constants were a median 2% above those of a method in VASP, whose static constant erred by about 25% against measured oxides. That one was 1.6 to 1.8 times too high for five of nine films with much La or Zr, and only 0.4 to 0.6 of the four highest measured constants, those of Nb₂O₅, SrTa₂O₆, LaLuO₃ and a bismuth borate.", "electronic_dielectric_constant": 4.28, "static_dielectric_constant": 19.0, "mean_born_charges_e": {"Ga": 2.91, "In": 3.17, "O": -2.08, "Zn": 2.09}}, "run_times": ["r²SCAN+rVV10 relaxation, perturbation theory with a field and Allen–Feldman sums in our DFT code (96 atoms): 600 s on 16 vCPUs (AMD EPYC)."]}